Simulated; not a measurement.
{"formula": "Mn2FeNi", "space_group": "P4mm", "property": "electric field gradients and quadrupole couplings", "method": {"name": "r²SCAN", "program": "our DFT code", "known_error": "In our tests on 74 crystals, none a known magnet or with a U, 83 quadrupole couplings lay typically 10% from the measured ones, but small ones can be far off, and in four salts with nearly degenerate d orbitals Fe's Mössbauer splittings were mostly 1.6 to 3 times too large."}, "notes": ["The gradients are for atoms at rest. Vzz is the tensor's principal value of largest size. A coupling is the size of eQVzz/h, for the isotope's tabulated quadrupole moment Q (Stone, IAEA, INDC(NDS)-0833, 2021). A site's number counts its element's sites in the structure's order.", "The gradient at Ni is less sure than the known error says. In our repeats of gradients over 0.3 × 10²¹ V/m² that passed our other checks, our DFT code's and VASP's sizes differed by over a quarter at 17 of 48 sites of Ni and 12 of 44 of Ir, against 4% of all others.", "The gradients are those of the magnetic state, whose order, uneven filling of the orbitals or slight distortion can give a site a gradient or an asymmetry that the structure's symmetry forbids. Where it makes a site's atoms differ, the largest is given. An NQR line leaves out the hyperfine field of that order, which would split it.", "The remaining notes are on the crystal's structure and ground state.", "r²SCAN puts the magnetic metals Cr, Fe and Co too low in energy beside many of their compounds, so one that has been made can seem unstable, most of all where that element is among its competing phases.", "r²SCAN can give a metal moments that are too large, or that the real one lacks, and can choose the wrong order.", "r²SCAN's large moments on Mn made several metals' volumes over 5% too large in our tests."], "caution": "Some of these results are doubtful; see the notes after them.", "structure": {"cell": {"a": 2.734, "c": 6.821}, "sites": [["Mn", "1a", 0, 0, 0], ["Mn", "1b", 0.5, 0.5, 0.2782], ["Fe", "1a", 0, 0, 0.5324], ["Ni", "1b", 0.5, 0.5, 0.7553]], "relaxed_in": "r²SCAN", "starting_structure": "a calculated one from the Alexandria database"}, "values": {"sites": {"Mn1": {"Vzz_1e21_V_per_m2": -1.03, "asymmetry": 0.0, "Vzz_axis": "along c", "isotope": "55Mn", "quadrupole_coupling_size_MHz": 8.21, "highest_NQR_line_MHz": 2.46}, "Mn2": {"Vzz_1e21_V_per_m2": 0.9, "asymmetry": 0.0, "Vzz_axis": "along c", "isotope": "55Mn", "quadrupole_coupling_size_MHz": 7.17, "highest_NQR_line_MHz": 2.15}, "Fe": {"Vzz_1e21_V_per_m2": 0.41, "asymmetry": 0.0}, "Ni": {"Vzz_1e21_V_per_m2": -3.19, "asymmetry": 0.0, "isotope": "61Ni", "quadrupole_coupling_size_MHz": 12.5, "highest_NQR_line_MHz": 6.25}}}, "ground_state": {"method": "r²SCAN", "program": "our DFT code", "energy_above_hull_meV_per_atom": 58, "magnetic_order": "antiferromagnetic"}, "notes_on_the_results": {"notes": ["By Löwdin's projections, Mn1's d orbitals hold 5.64 electrons, and dxy + dx²−y² − (dxz + dyz)/2 − dz² is −0.05, with z along the axis of Vzz; Mn2's d orbitals hold 5.74 electrons, and dxy + dx²−y² − (dxz + dyz)/2 − dz² is 0.00, with z along the axis of Vzz. These counts move charge from anions to cations, so they compare only between sites with like neighbours, and to about 0.03 electron. A positive imbalance makes Vzz more positive, but uneven p orbitals, which aren't counted, often outweigh it.", "At Fe and Ni, a coarser mesh of k-points may change the gradient by up to a quarter, or by 0.04 × 10²¹ V/m² where it is small.", "The remaining notes are on the crystal's structure and ground state.", "The crystal's relaxation moved far from the starting structure.", "The crystal's relaxation began in space group Pmm2 with 4 atoms in the primitive cell, and ended within 0.03 Å of the higher symmetry of space group P4mm."]}, "run_times": {"this_property": ["Our DFT code, r²SCAN single point with electric field gradients, 2 runs (8 atoms, spin-polarised): 36 s (1,944 k-points) and 1.9 min (3,872 k-points) on 16 vCPUs (Intel Xeon).", "Our DFT code, r²SCAN single point (8 atoms, 900 k-points, spin-polarised): 2.0 min on 4 vCPUs (Intel Xeon).", "Together these used 47 vCPU-minutes."]}}